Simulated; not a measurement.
{"formula": "Mg2Pd4Zn3", "space_group": "C2/m", "property": "plasma frequency and Fermi velocity", "method": {"name": "r²SCAN", "program": "The DFT code and BoltzTraP2 26.3.1", "known_error": "In our tests on 28 metals, its plasma frequencies missed the measured ones by 13% in the median and were mostly too high, most of all in the magnets Fe and FeSn, at 1.7 and 2.6 times the measured."}, "notes": ["BoltzTraP2 interpolated the bands from 1132 irreducible k-points. The sums over the Fermi surface are at 300 K, without spin–orbit coupling. The plasma frequency is Drude's, unscreened. All electrons are taken to have one mean free path λ, which isn't calculated. Correlations that make electrons heavier are left out."], "structure": {"cell": {"a": 7.863, "b": 4.157, "c": 8.169, "beta": 97.13}, "sites": [["Mg", "4i", 0.324, 0, 0.7801], ["Pd", "4i", 0.0158, 0, 0.3311], ["Pd", "4i", 0.3372, 0, 0.1091], ["Zn", "2a", 0, 0, 0], ["Zn", "4i", 0.3443, 0, 0.4369]], "relaxed_in": "r²SCAN", "starting_structure": "a calculated one from the Alexandria database"}, "values": {"plasma_frequency_eV": 6.53, "rms_fermi_velocity_1e5_m_per_s": 9.45, "resistivity_times_mean_free_path_1e-16_ohm_m2": 11.4, "lowest_plasma_frequency_eV": 5.11, "highest_plasma_frequency_eV": 7.66, "resistivity_times_mean_free_path_along_best_axis_1e-16_ohm_m2": 8.66, "resistivity_times_mean_free_path_along_worst_axis_1e-16_ohm_m2": 15.9}, "ground_state": {"method": "r²SCAN", "program": "dft", "energy_above_hull_meV_per_atom": 36, "magnetic_order": "none"}, "notes_on_the_results": {"notes": ["The plasma frequency is 7.66 eV at 18° from a, 6.57 along b and 5.11 at 18° from the normal to the ab plane, with a root mean square of 6.53. On their own k-mesh, these sums have 0.27 states per eV and atom at the Fermi level.", "The resistivity times λ is 8.66 × 10⁻¹⁶ Ω m² at 21° from [10−1], 11.8 along b and 15.9 at 18° from [101], with a harmonic mean of 11.4."]}, "run_times": {"this_property": ["r²SCAN single point with band energies, 5 runs (9 atoms, 360 k-points): from 10 s (bands at 164 k-points) to 16 s (bands at 320 k-points) on 16 vCPUs (AMD EPYC), summing to 73 s.", "BoltzTraP2, band interpolation and Boltzmann transport, 3 runs (9 atoms, 4 bands): from 8 s (164 irreducible k-points) to 14 s (1,132 irreducible k-points) on 4 vCPUs (AMD EPYC), summing to 31 s.", "Together these used 22 vCPU-minutes."]}}